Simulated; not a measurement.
{"formula": "Cu6SnWSe8", "space_group": "F-43m", "property": "point defect", "of": {"defect": "Al on Sn's site"}, "method": {"name": "HSE06 supercell at one k-point, with the atoms held where r²SCAN left them after a search in PBEsol, and corrected for its size", "program": "VASP 6.6.1, with our DFT code for the band gap and the permittivities, and pydefect 0.10.1 for the correction"}, "notes": ["Charges from +1 to −1 were calculated, in a supercell of 64 atoms whose images lie 11.3 Å apart. There, at one mean-value k-point, away from Γ, VASP relaxed eight defect structures with PBEsol, and then, with r²SCAN, the best at each charge that the defect held. A relaxation stops, often at its first step in the second functional, once it is predicted to gain under 4 meV more in the first or 8 meV in the second, and that gain is counted. One that runs out of steps may have up to 50 meV left. The size correction (after Kumagai and Oba) uses a static permittivity of 9.5, from our DFT code's perturbation theory with r²SCAN. That functional gives this crystal a direct gap of only 0.38 eV, so the permittivity is a rough one, from a coarse k-mesh that avoids the points of high symmetry.", "Only the nearest neighbours are listed, so longer bonds may be left out.", "A shallow level's depth isn't the hybrid's own, since the model takes its mass and permittivity from the study in r²SCAN.", "The remaining notes are on the crystal's structure and ground state.", "r²SCAN puts Cu's and Ag's filled d levels too high, so such a compound's gap is typically 0.6 to 1.1 eV too narrow, and can close."], "caution": "Some of these results are doubtful; see the notes after them.", "values": {"host_band_gap_eV": 1.05, "stable_charges": [0, -1], "transition_levels": [{"charges": "0/-1", "above_valence_band_eV": 0.14, "below_conduction_band_eV": 0.91, "kind": "shallow acceptor"}]}, "structure": {"cell": {"a": 11.293}, "sites": [["Cu", "24f", 0.2468, 0, 0], ["Sn", "4c", 0.25, 0.25, 0.25], ["W", "4a", 0, 0, 0], ["Se", "16e", 0.3816, 0.3816, 0.3816], ["Se", "16e", 0.8775, 0.8775, 0.8775]], "relaxed_in": "r²SCAN", "starting_structure": "a calculated one from the Open Quantum Materials Database"}, "ground_state": {"method": "r²SCAN", "program": "our DFT code", "energy_above_hull_meV_per_atom": 0, "magnetic_order": "none"}, "notes_on_the_results": {"notes": ["VASP then ran HSE06 on two of the defect's structures and on the perfect cell, with the atoms held. Those are the states that were stable in r²SCAN or might become so, and the hybrid hasn't tested any other charge. The valence-band top is the perfect cell's highest level, moved by r²SCAN's step from its k-point to the true top, and the gap of 1.1 eV is HSE06's by our DFT code. These values leave out spin–orbit coupling, which narrows the ground state's gap by 0.03 eV.", "As the Fermi level rises through the gap, the defect's charge goes from 0 to −1. (0/−1) is shallow: no deeper state of its hole was found, and a hydrogen-like model with a calculated band mass of 0.94 free-electron masses binds it by roughly 0.14 eV. No positive state was found to be stable in the gap.", "Counting from the valence-band top, the study from r²SCAN's energies, in the same gap, has (0/−1) shallow, about 0.14 eV from the valence-band top by a hydrogen-like model.", "At a charge of −1, it has 4 Se at 2.41 Å, where Sn had 4 Se at 2.57 Å.", "In HSE06 some of the charge is in a band at a charge of 0, so that state is left out.", "These further numbers aren't settled. A state at a charge of 0 isn't counted, since some of the charge is in a band. If it is counted, then by HSE06's own states, at 0 and −1, (0/−1) lies 0.23 eV above the valence-band top. The energy of so spread a hole depends on the cell. At its one k-point, the perfect crystal's highest filled level lies 0.08 eV below the valence-band top, and the hole gains up to 0.09 eV by exchange with itself.", "The remaining notes are on the crystal's structure and ground state.", "The ground state's band edges weren't searched for again with spin–orbit coupling, so its gap with that may be too wide."], "on_the_method": {"known_error": "Only two deep acceptors' levels were checked, which were 0.06 and 0.13 eV deeper than measured."}}, "run_times": {"this_property": ["Our DFT code, r²SCAN single point (16 atoms, 3×3×3 k-mesh): 7 s on 4 vCPUs (AMD EPYC).", "Our DFT code, HSE06 single point (16 atoms, 4×4×4 k-mesh): 77 s on 16 vCPUs (AMD EPYC).", "Our DFT code, r²SCAN single point with band energies (16 atoms, 4×4×4 k-mesh, bands at 4 k-points): 15 s on 4 vCPUs (AMD EPYC).", "Our DFT code, r²SCAN DFPT permittivity and Born charges with their ground state (16 atoms, 3×3×3 k-mesh): 2.1 min on 16 vCPUs (AMD EPYC).", "Our DFT code, r²SCAN DFPT Γ-point phonons with their ground state (16 atoms, 3×3×3 k-mesh): 19 min on 16 vCPUs (AMD EPYC).", "pydefect, finite-size charge corrections, 8 runs: 2 to 3 s each on 4 vCPUs (AMD EPYC), summing to 20 s.", "Its runs, timed or not, include those on the perfect crystal, and the semilocal search for the defect's structures."]}}